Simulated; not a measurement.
{"formula": "NaTlTiO3", "space_group": "C2/c", "property": "effective masses", "method": {"name": "r²SCAN without spin–orbit coupling or phonons, as the bare bands' conductivity masses, averaged over each edge's carriers at 300 K", "program": "The DFT code and BoltzTraP2 26.3.1", "known_error": "Without spin–orbit coupling, masses in compounds of Tl, Pb, Bi, Po or At can be far off, and in our tests on two lead chalcogenides were about four times the measured ones or more."}, "notes": ["A carrier's mass is the harmonic mean over directions.", "The distance to the next band is the least at one k-point, among the states within 0.1 eV of the edge.", "Spin–orbit coupling on its heavy atoms can change the masses markedly.", "Values are capped at 50 mₑ. A heavier mass is only rough, and the interpolation's noise can make it far too light.", "Coordinates of k are in the reciprocal axes of the conventional cell.", "The remaining notes are on the crystal's structure and ground state.", "In a wide-gap oxide of Ti, V, Nb, Ta, Mo or W, the gap in r²SCAN is typically 0 to 15% below the measured edge of absorption, by our tests.", "With spin–orbit coupling a gap in r²SCAN is usually too narrow, so it needn't be nearer the real one than the gap without."], "structure": {"cell": {"a": 5.847, "b": 11.033, "c": 5.493, "beta": 92.78}, "sites": [["Na", "4e", 0, 0.0759, 0.25], ["Tl", "4e", 0, 0.7609, 0.25], ["Ti", "4e", 0, 0.4481, 0.25], ["O", "4e", 0, 0.287, 0.25], ["O", "8f", 0.2139, 0.4906, 0.9979]], "relaxed_in": "r²SCAN", "starting_structure": "a calculated one, made by putting other elements into a structure from the Materials Project or the Crystallography Open Database and relaxing it with the learned potential PET-OMat"}, "values": {"electron_mass_mₑ": 0.66, "electron_masses_by_direction_mₑ": {"along b": 0.37, "at 8° from [101]": 0.98, "at 12° from [10−1]": 1.2}, "electron_density_of_states_mass_mₑ": 0.74, "effective_density_of_conduction_states_at_300_K_per_cm3": 1.6e+19, "conduction_bottom_at": "zone-boundary point k = (0, 1, 0)", "distance_to_the_next_conduction_band_eV": 0.35, "hole_mass_mₑ": 1.1, "hole_masses_by_direction_mₑ": {"at 9° from [10−1]": 0.66, "at 6° from [101]": 0.84, "along b": "over 50"}, "hole_density_of_states_mass_mₑ": 3.2, "effective_density_of_valence_states_at_300_K_per_cm3": 1.4e+20, "valence_top_at": "near k = (0.52, 0.13, −0.49)", "distance_to_the_next_valence_band_eV": 0.03}, "ground_state": {"method": "r²SCAN", "program": "dft", "energy_above_hull_meV_per_atom": 19, "magnetic_order": "none"}, "notes_on_the_results": {"notes": ["Holes, whose edge lies at a point near k = (0.52, 0.13, −0.49): 0.66 mₑ at 9° from [10−1], 0.84 at 6° from [101] and 57 along b, with a harmonic mean of 1.10. Their density-of-states mass, with all bands and valleys, is 3.17 mₑ. At the edge's own wavevector, the next band lies 0.05 eV lower. Among the states within 0.1 eV of the edge, that vertical distance falls to about 0.03 eV."]}, "run_times": {"this_property": ["r²SCAN single point with band energies, 5 runs (12 atoms, 48 k-points): from 8 s (bands at 103 k-points) to 17 s (bands at 320 k-points) on 16 vCPUs (Intel Xeon), summing to 67 s.", "r²SCAN single point with band energies (12 atoms, 48 k-points, bands at 1 k-point): 9 s on 4 vCPUs (Intel Xeon).", "BoltzTraP2, band interpolation and Boltzmann transport (12 atoms, 4 bands, 625 irreducible k-points): 7 s on 4 vCPUs (AMD EPYC).", "Together these used 19 vCPU-minutes."]}}